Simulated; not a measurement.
{"formula": "Mn2InTaO6", "space_group": "R3", "property": "effective masses", "method": {"name": "r²SCAN+U without spin–orbit coupling or phonons, as the bare bands' conductivity masses, averaged over each edge's carriers at 300 K", "program": "The DFT code and BoltzTraP2 26.3.1"}, "notes": ["A carrier's mass is the harmonic mean over directions.", "The distance to the next band is the least at one k-point, among the states within 0.1 eV of the edge.", "A density-of-states mass is that of one band with both spins which would hold as many carriers.", "The moments are held in their order, which a real crystal may have lost at 300 K. Another order, even of nearly the same energy, can halve or double a heavy mass.", "These masses can depend strongly on the U, and with the same U two codes differed by a quarter in one of our tests. Real carriers in such a crystal may hop as small polarons, which are left out.", "Coordinates of k are in the reciprocal axes of the conventional cell.", "The remaining notes are on the crystal's structure and ground state.", "In our tests on oxides of divalent Mn or Ni, the gap in r²SCAN with a U was mostly too narrow, by up to 1.8 eV.", "r²SCAN+U can choose the wrong magnetic order, or give one to a crystal that really has none."], "caution": "Some of these results are doubtful; see the notes after them.", "structure": {"cell": {"a": 5.389, "c": 14.215}, "sites": [["Mn", "3a", 0, 0, 0], ["Mn", "3a", 0, 0, 0.4966], ["In", "3a", 0, 0, 0.7178], ["Ta", "3a", 0, 0, 0.2148], ["O", "9b", 0.0001, 0.3727, 0.9484], ["O", "9b", 0.0539, 0.6829, 0.7868]], "relaxed_in": "r²SCAN+U (U = 1.7 eV on Mn)", "starting_structure": "a calculated one from the Alexandria database"}, "values": {"electron_mass_mₑ": 0.45, "electron_masses_by_direction_mₑ": {"in the ab plane": 0.39, "along c": 0.68}, "electron_density_of_states_mass_mₑ": 0.29, "effective_density_of_conduction_states_at_300_K_per_cm3": 3.9e+18, "conduction_bottom_at": "Γ", "distance_to_the_next_conduction_band_of_its_spin_eV": 0.68, "distance_to_the_conduction_bottom_of_the_other_spin_eV": 0.11, "hole_mass_mₑ": 3.9, "hole_masses_by_direction_mₑ": {"in the ab plane": 3.2, "along c": 7.4}, "hole_density_of_states_mass_mₑ": 3.5, "effective_density_of_valence_states_at_300_K_per_cm3": 1.7e+20, "valence_top_at": "near k = (0, 0, 0.68)", "distance_to_the_next_valence_band_of_its_spin_eV": 0.0, "distance_to_the_valence_top_of_the_other_spin_eV": 0.18}, "ground_state": {"method": "r²SCAN+U", "program": "dft", "energy_above_hull_meV_per_atom": 21, "magnetic_order": "ferrimagnetic"}, "notes_on_the_results": {"on_the_method": {"known_error": "We have no test on magnets or on bands as narrow as its holes', whose masses depend strongly on the functional and the U, and whose real carriers often hop as small polarons."}}, "run_times": {"this_property": ["r²SCAN+U single point with band energies, 5 runs (10 atoms, 7×7×7 k-mesh, spin-polarised): from 14 s (bands at 78 k-points) to 30 s (bands at 290 k-points) on 16 vCPUs (AMD EPYC), summing to 1.9 min.", "r²SCAN+U single point with band energies (10 atoms, 7×7×7 k-mesh, bands at 1 k-point, spin-polarised): 23 s on 4 vCPUs (AMD EPYC).", "BoltzTraP2, band interpolation and Boltzmann transport (10 atoms, 6 bands, 523 irreducible k-points): 11 s on 4 vCPUs (AMD EPYC).", "Together these used 33 vCPU-minutes."]}}